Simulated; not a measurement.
{"formula": "Ni3In", "space_group": "P6_3/mmc", "property": "surface energy and work function", "of": {"face": "(0 0 0 1)", "termination": "Ni3In, with Ni3In at 2.09 Å beneath it as cut"}, "method": {"name": "r²SCAN on a slab", "program": "dft", "known_error": "In our r²SCAN tests on four faces of Fe and Ni, work functions were 0.25 to 1.0 eV too low, and Fe's mean surface energy matched measurement; other magnets' are untested."}, "notes": ["The slab was started in the crystal's magnetic order, and no other was tried at the face.", "The surface stress is rough: in our test on one face of a metal, it went from 0.8 to 1.9 N/m with the mesh and the thickness.", "The moments are sizes, for each element's outermost atoms, however deep those lie. Each is within a sphere whose radius is about 0.4 of its atom's shortest bond, so a change in that bond at the face changes the value by that alone.", "The cut breaks 24.7 Ni–In (2.64 to 2.65 Å) and 24.7 Ni–Ni (2.53 Å) bonds per nm², for the two new faces together.", "The slab is bare and stoichiometric. A learned potential (PET-OMat) chose its cut and starting positions, from which r²SCAN relaxed it. A reconstruction may have been missed, and no other thickness was tried."], "caution": "The crystal's structure or ground state is in some doubt; see the notes after the results.", "values": {"surface_energy_J_per_m2": 1.64, "work_function_eV": 4.71, "tensile_surface_stress_averaged_over_directions_N_per_m": 2.8, "outer_atoms_move_out_from_slab_middle_A": {"Ni": -0.08, "In": 0.21}, "moment_within_spheres_of_topmost_atoms_μB": {"Ni": 0.54}, "their_moment_within_spheres_in_the_crystal_μB": {"Ni": 0.41}}, "structure": {"cell": {"a": 5.298, "c": 4.176}, "sites": [["Ni", "6h", 0.844, 0.688, 0.25], ["In", "2c", "1/3", "2/3", 0.25]], "relaxed_in": "r²SCAN", "starting_structure": "a calculated one from the Materials Project", "slab": {"atoms": 48, "thickness_A": 12.5, "surface_cell": {"a": 5.28, "b": 9.2, "gamma": 90.0}}}, "ground_state": {"method": "r²SCAN", "program": "dft", "energy_above_hull_meV_per_atom": 51, "magnetic_order": "antiferromagnetic"}, "notes_on_the_results": {"notes": ["The remaining notes are on the crystal's structure and ground state.", "DFT often gives a metal weak moments that the real one lacks, so this one's may not be real.", "In its magnetic order, a distortion strains the crystal by up to 0.3% and shifts atoms by up to 0.01 Å, which is averaged out in the structure that is given."]}, "run_times": {"this_property": ["The learned potential PET-OMat, first guess at the structure, which DFT may not use (16 atoms): 8 s on 4 vCPUs (Intel Xeon).", "The learned potential PET-OMat, screening and relaxations of candidate slabs, 3 runs (at most 96 atoms): from 40 s (1 face) to 2.1 min (10 faces) on 16 vCPUs, summing to 3.4 min.", "r²SCAN relaxation in a fixed cell, 3 runs (spin-polarised, cell with vacuum): from 7.2 min (48 atoms, 28 k-points, 4 steps) to 59 min (64 atoms, 24 k-points, 4 steps) on 16 vCPUs (AMD EPYC), summing to 75 min.", "r²SCAN single point, 5 runs (spin-polarised): from 71 s (16 atoms, 1,144 k-points) to 18 min (48 atoms, 66 k-points, cell with vacuum) on 16 vCPUs, summing to 38 min.", "r²SCAN single point (64 atoms, 54 k-points, spin-polarised, cell with vacuum): 28 min on 32 vCPUs (Intel Xeon).", "Together these used 46 vCPU-hours.", "These runs were for 3 cuts of its faces together."]}}